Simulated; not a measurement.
{"formula": "Ti6Mo5Ni", "space_group": "Cmmm", "property": "plasma frequency and Fermi velocity", "method": {"name": "r²SCAN", "program": "The DFT code and BoltzTraP2 26.3.1", "known_error": "In our tests on 28 metals, its plasma frequencies missed the measured ones by 13% in the median and were mostly too high, most of all in the magnets Fe and FeSn, at 1.7 and 2.6 times the measured."}, "notes": ["BoltzTraP2 interpolated the bands from 9255 irreducible k-points. The sums over the Fermi surface are at 300 K, without spin–orbit coupling. The plasma frequency is Drude's, unscreened. All electrons are taken to have one mean free path λ, which isn't calculated. Correlations that make electrons heavier are left out."], "structure": {"cell": {"a": 4.43, "b": 13.217, "c": 6.255}, "sites": [["Ti", "4k", 0, 0, 0.2514], ["Ti", "8n", 0, 0.3336, 0.2546], ["Mo", "2b", 0.5, 0, 0], ["Mo", "4i", 0, 0.1659, 0], ["Mo", "4j", 0, 0.1642, 0.5], ["Ni", "2c", 0.5, 0, 0.5]], "relaxed_in": "r²SCAN", "starting_structure": "a calculated one from the Alexandria database"}, "values": {"plasma_frequency_eV": 4.88, "rms_fermi_velocity_1e5_m_per_s": 3.7, "resistivity_times_mean_free_path_1e-16_ohm_m2": 8.41, "lowest_plasma_frequency_eV": 3.8, "highest_plasma_frequency_eV": 6.01, "resistivity_times_mean_free_path_along_best_axis_1e-16_ohm_m2": 6.06, "resistivity_times_mean_free_path_along_worst_axis_1e-16_ohm_m2": 12.2}, "ground_state": {"method": "r²SCAN", "program": "dft", "energy_above_hull_meV_per_atom": 70, "magnetic_order": "none"}, "notes_on_the_results": {"notes": ["The plasma frequency is 6.01 eV along c, 4.57 along a and 3.80 along b, with a root mean square of 4.88. On their own k-mesh, these sums have 1.02 states per eV and atom at the Fermi level.", "The resistivity times λ is 6.06 × 10⁻¹⁶ Ω m² along c, 9.10 along a and 12.2 along b, with a harmonic mean of 8.41."]}, "run_times": {"this_property": ["r²SCAN single point with band energies, 22 runs (12 atoms, 270 k-points): from 10 s (bands at 83 k-points) to 58 s (bands at 641 k-points) on 16 vCPUs, summing to 9.8 min.", "BoltzTraP2, band interpolation and Boltzmann transport, 4 runs (12 atoms, 12 bands): from 5 s (83 irreducible k-points) to 12 s (1,283 irreducible k-points) on 4 vCPUs (AMD EPYC), summing to 28 s.", "BoltzTraP2, band interpolation and Boltzmann transport, 2 runs (12 atoms, 12 bands): 53 s (3,381 irreducible k-points) and 6.0 min (9,255 irreducible k-points) on 32 vCPUs (AMD EPYC).", "Together these used 6.3 vCPU-hours."]}}